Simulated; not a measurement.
{"property": "charge levels of a point defect", "host": "zinc-blende GaAs", "formula": "GaAs", "space_group": "F-43m", "defect": "a vacancy of As", "symbol": "v_As", "method": "The defects' values and the gaps are calculated by DFT, and not measured. The main ones are the hybrid HSE06's, with r²SCAN's beside them where those were obtained. The program is the DFT code, a plane-wave PAW code, at 420 eV, with one mean-value k-point in each supercell. In every functional the cell is held at r²SCAN's lattice, and the host's sites and the distances between them are r²SCAN's. At each charge r²SCAN relaxed many starts in the small cell (sites, bonds made or broken, spins and random moves), and the best of those in the main cell. HSE06 then relaxed the best few at the charges that might be stable, with further starts where a carrier might settle on one atom. In the main cell the lowest states' energies add r²SCAN's change from that k-point to a 2×2×2 mesh. Charged cells have Kumagai and Oba's correction (Phys. Rev. B 89, 195205), by our own code, with the static permittivity. Band edges are the perfect crystal's in the same functional, a hybrid's from a coarse mesh plus r²SCAN's change to a fine one, and they aren't shifted to the measured gap. As a check of the size, r²SCAN's lowest structures were relaxed again in the large cell. There is no spin–orbit coupling, dispersion term or vibrational energy. Each run's spin is collinear and fixed. Open shells with no net spin were tried only on dangling bonds in a covalent crystal, or where some moments had turned over by themselves. Holes on separate anions were mostly tried only with parallel spins, so their net spin is undecided.", "known_error": "Against 60 measured levels of pairs, most of them in Si and none a deep one in an oxide, this method's HSE06 missed by 0.09 eV on average and by at most 0.42, so close levels or spins may be in the wrong order, and 14 of the 60 came out metastable or at or beyond a band's edge. Against 18 measured binding energies HSE06 missed by 0.21 eV on average and by at most 0.74, nearly always binding too strongly. Other functionals' values weren't checked against measurements. Levels in wide-gap oxides and nitrides are probably less sure, since they move with the share of exact exchange. The large cell moved about 95% of r²SCAN's levels and bindings by 0.09 eV or less, though it tends to move a layered host's further. Searching 61 defects again, with three times the random moves, found a lower state in HSE06 for 5 of them, by 0.2 to 0.5 eV, and at 7 of 183 stable charges.", "definitions": "Each charge has the lowest sites, shape and spin that were found for it, so a level may join states on unlike sites. Levels are thermodynamic. Stable charges, structures and unlabelled values are HSE06's. A level at or just beyond an edge is of a localised state, and may lie inside the real gap, above all where HSE06's is too narrow. Another functional's values are for the same charges, from its own valence band, and may lie outside its own gap. They're left out where no such state was obtained in it, or its lowest isn't counted. A state isn't counted if a carrier has over 30% of its weight spread on the far half of the atoms, so shallow, hydrogen-like levels are missing, and such a donor or acceptor shows as charged across the gap. Nor is one in which the host breaks down at an extreme charge, by joining its anions with more holes than the parts bring or by further atoms leaving their sites, though most that have a milder charge's shape do count, as do most pairs with v_O at +2. Such states weren't searched in full. A state's energy is its cell's less the perfect cell's, with its electrons exchanged at the valence band's top and no reservoir for its atoms. Its nearest atoms are in Å from its middle. An atom's moment is the spin in its share of the cell, which can be a neighbour's dangling bond's. A small v is a vacancy.", "notes_with_values_in_HSE06_unless_they_name_another_method": ["Some of these results are doubtful; see the notes after them."], "band_gap_eV": {"HSE06": 1.35, "r2SCAN": 0.96}, "stable_charges_in_HSE06": [3, 1, -1], "charge_transition_levels": [{"transition": "(+3/+1)", "above_valence_band_eV": {"HSE06": 0.07, "r2SCAN": -0.16, "r2SCAN_in_the_large_cell": -0.15}, "below_conduction_band_in_HSE06_eV": 1.28}, {"transition": "(+1/-1)", "above_valence_band_eV": {"HSE06": 0.78, "r2SCAN": 0.56, "r2SCAN_in_the_large_cell": 0.55}, "below_conduction_band_in_HSE06_eV": 0.57}], "levels_of_metastable_charges_between": [{"transition": "(+3/+2)", "above_valence_band_eV": {"HSE06": 0.24, "r2SCAN": -0.03, "r2SCAN_in_the_large_cell": -0.03}, "below_conduction_band_in_HSE06_eV": 1.11}, {"transition": "(+1/0)", "above_valence_band_eV": {"HSE06": 0.95, "r2SCAN": 0.68, "r2SCAN_in_the_large_cell": 0.68}, "below_conduction_band_in_HSE06_eV": 0.4}, {"transition": "(0/-1)", "above_valence_band_eV": {"HSE06": 0.61, "r2SCAN": 0.43, "r2SCAN_in_the_large_cell": 0.41}, "below_conduction_band_in_HSE06_eV": 0.74}], "states": [{"method": "HSE06, with r²SCAN's change to the finer mesh in its energy", "charge": 3, "stable_for_fermi_levels_eV": [0.0, 0.07], "net_spin_μB": 0, "structure": "A 4-fold site of As is empty.", "energy_eV": {"HSE06": 4860.027}, "of_which_Kumagai_Oba_correction_eV": 0.584, "nearest_atoms": ["Ga -1.73 -1.73 -1.73", "Ga 1.73 1.73 -1.73", "Ga -1.73 1.73 1.73", "Ga 1.73 -1.73 1.73"]}, {"method": "HSE06, with r²SCAN's change to the finer mesh in its energy", "charge": 2, "stable_for_fermi_levels_eV": null, "net_spin_μB": 1, "structure": "A 4-fold site of As is empty. Its largest moments, in μB, are 0.20 on Ga, 0.20 on Ga, 0.19 on Ga and 0.11 on Ga.", "energy_eV": {"HSE06": 4860.265}, "of_which_Kumagai_Oba_correction_eV": 0.207}, {"method": "HSE06, with r²SCAN's change to the finer mesh in its energy", "charge": 1, "stable_for_fermi_levels_eV": [0.07, 0.78], "net_spin_μB": 0, "structure": "A 4-fold site of As is empty.", "energy_eV": {"HSE06": 4860.166}, "of_which_Kumagai_Oba_correction_eV": 0.018, "nearest_atoms": ["Ga -1.34 -1.06 -1.07", "Ga -1.34 1.07 1.06", "Ga 1.61 1.64 -1.64", "Ga 1.65 -1.67 1.67"], "next_state_found": {"method": "HSE06, with r²SCAN's change to the finer mesh in its energy", "higher_by_eV": {"HSE06": 0.09}, "net_spin_μB": 0, "structure": "A 4-fold site of As is empty."}}, {"method": "HSE06, with r²SCAN's change to the finer mesh in its energy", "charge": 0, "stable_for_fermi_levels_eV": null, "net_spin_μB": 1, "structure": "A 4-fold site of As is empty. Of the host's other atoms, these have drawn together: Ga–Ga from 4.01 to 2.90 Å. Its largest moments, in μB, are 0.41 on Ga.", "energy_eV": {"HSE06": 4861.114}, "of_which_Kumagai_Oba_correction_eV": 0}, {"method": "HSE06, with r²SCAN's change to the finer mesh in its energy", "charge": -1, "stable_for_fermi_levels_eV": [0.78, 1.35], "net_spin_μB": 0, "structure": "A 4-fold site of As is empty. Of the host's other atoms, these have drawn together: Ga–Ga from 4.01 to 2.78 Å and Ga–Ga from 4.01 to 2.80 Å.", "energy_eV": {"HSE06": 4861.719}, "of_which_Kumagai_Oba_correction_eV": 0.148, "nearest_atoms": ["Ga -0.97 -1.51 -0.97", "Ga -1.00 1.51 0.98", "Ga 0.98 1.51 -1.00", "Ga 0.99 -1.52 0.99"], "next_state_found": {"method": "HSE06, with r²SCAN's change to the finer mesh in its energy", "higher_by_eV": {"HSE06": 0.33}, "net_spin_μB": 0, "structure": "One Ga lies between the sites, with 3 As at 2.58 to 2.94 Å and 2 Ga at 2.63 to 2.67 Å. A 4-fold site of As is empty, 1.38 Å from the Ga. A 4-fold site of Ga is empty, 1.19 Å from the Ga. The two empty sites are 2.45 Å apart."}}, {"method": "HSE06, with r²SCAN's change to the finer mesh in its energy", "charge": -2, "stable_for_fermi_levels_eV": null, "net_spin_μB": 1, "structure": "A 4-fold site of As is empty. Of the host's other atoms, these have drawn together: Ga–Ga from 4.01 to 2.73 Å and Ga–Ga from 4.01 to 2.87 Å. Its largest moments, in μB, are 0.19 on Ga and 0.16 on Ga.", "energy_eV": {"HSE06": 4863.27}, "of_which_Kumagai_Oba_correction_eV": 0.458}, {"method": "HSE06, with r²SCAN's change to the finer mesh in its energy", "charge": -3, "stable_for_fermi_levels_eV": null, "net_spin_μB": 0, "structure": "A 4-fold site of As is empty. Of the host's other atoms, these have drawn together: Ga–Ga from 4.01 to 2.90 Å, Ga–Ga from 4.01 to 2.91 Å, Ga–Ga from 4.01 to 2.78 Å and Ga–Ga from 4.01 to 2.78 Å.", "energy_eV": {"HSE06": 4864.652}, "of_which_Kumagai_Oba_correction_eV": 0.933}, {"method": "HSE06, with r²SCAN's change to the finer mesh in its energy", "charge": -4, "stable_for_fermi_levels_eV": null, "net_spin_μB": 1, "structure": "A 4-fold site of As is empty. Of the host's other atoms, these have drawn together: Ga–Ga from 4.01 to 2.80 Å, Ga–Ga from 4.01 to 2.79 Å, Ga–Ga from 4.01 to 2.81 Å and Ga–Ga from 4.01 to 2.81 Å. Its largest moments, in μB, are 0.13 on Ga, 0.10 on Ga and 0.10 on Ga.", "energy_eV": {"HSE06": 4866.631}, "of_which_Kumagai_Oba_correction_eV": 1.563}], "search": {"charges_tried": [-5, -4, -3, -2, -1, 0, 1, 2, 3, 4, 5], "r2SCAN_relaxations_in_the_small_cell": 460, "r2SCAN_relaxations_in_the_main_cell": 99, "HSE06_relaxations": 31}, "host_crystal": {"lattice": "relaxed in r²SCAN", "primitive_cell_Å": ["2.8335 -2.8335 0.0000", "-2.8335 0.0000 -2.8333", "2.8335 2.8335 0.0000"], "atoms_Å": ["Ga 0.0000 0.0000 0.0000", "As 1.4167 -1.4167 -1.4167"], "static_permittivity_in_r2SCAN_xx_yy_zz": [13.6, 13.6, 13.6], "supercells": {"small": {"atoms": 64, "nearest_image_Å": 11.3}, "main": {"atoms": 216, "nearest_image_Å": 17.0, "matrix": [[3, 6, 3], [3, 0, 3], [3, 0, -3]], "k_point": [0.23, -0.23, -0.25]}, "large": {"atoms": 440, "nearest_image_Å": 23.7}}}, "notes_on_the_results": {"notes_with_values_in_HSE06_unless_they_name_another_method": ["In r²SCAN, at some Fermi levels, the atoms of v_As are lower as another defect of charge -3, which isn't counted. There: One Ga lies on a 4-fold site of As, with 3 Ga at 2.39 to 2.40 Å. A 4-fold site of Ga is empty, 2.54 Å from the Ga."]}, "run_times": ["search of many r²SCAN relaxations, four at a time, in the small cell, 13 runs (63 atoms): 170 to 1,973 s each on 16 vCPUs (AMD EPYC).", "r²SCAN relaxation, in the main cell: 72 s on 32 vCPUs (AMD EPYC).", "r²SCAN relaxation, in the main cell, 99 runs: 6 to 20 s each on one H100.", "HSE06 band edges, in the primitive cell (2 atoms): 15 s on 32 vCPUs (AMD EPYC).", "r²SCAN band edges, in the primitive cell, 2 runs (2 atoms): 6 to 25 s each on 32 vCPUs (AMD EPYC).", "HSE06 relaxation, in the main cell, 32 runs: 16 to 215 s each on one H100.", "r²SCAN single point, in the main cell on 2×2×2 k-points: 273 s on 32 vCPUs (AMD EPYC).", "r²SCAN single point, in the main cell on 2×2×2 k-points, 30 runs: 10 to 22 s each on one H100.", "r²SCAN single point, in the main cell, 14 runs: 5 to 8 s each on one H100.", "r²SCAN relaxation, in the large cell, 9 runs: 14 to 45 s each on one H100."]}